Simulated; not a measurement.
{"material": "amorphous Ta₆₁Ti₃₉ oxide", "nominal_atomic_percent": {"O": 69.74, "Ta": 18.46, "Ti": 11.8}, "how_its_cells_were_made": "The learned potential PET-MAD-S 1.6 cooled 6 melts of about 98 atoms (starting temperature 3900 to 4400 K) at 86 to 97 K/ps, with its pressure corrected to DFT's, to 45% of their starting temperature, and then to 300 K in a few ps. VASP, in r²SCAN+rVV10 without spin, then relaxed each glass's atoms and volume at 0 K. Springs kept the hot anions from pairing. So fast a quench leaves more disorder than a real glass has, and the composition may really crystallise or unmix.", "cell": "Number 2 of 6. One cell's values scatter about the glass's.", "atoms_in_the_cell": {"O": 67, "Ta": 18, "Ti": 11}, "structure": {"method": "A learned potential's quench, last relaxed in r²SCAN+rVV10 by our DFT code.", "cubic_cell_side_angstrom": 11.028, "positions_angstrom": {"O": [[5.35, 1.13, 7.66], [6.7, 10.75, 9.49], [10.37, 7.7, 7.23], [0.33, 3.61, 3.01], [5.97, 8.19, 3.54], [3.5, 5.06, 10.13], [9.28, 8.22, 3.27], [8.61, 6.52, 9.28], [3.98, 6.71, 5.22], [8.28, 6.01, 6.75], [4.93, 4.23, 5.97], [10.13, 10.78, 6.56], [10.88, 0.63, 4.36], [4.58, 9.75, 7.98], [10.59, 8.0, 0.64], [2.84, 9.12, 1.54], [1.59, 7.21, 3.18], [2.85, 8.23, 9.5], [9.33, 0.22, 1.06], [1.48, 5.96, 5.54], [7.66, 0.59, 7.25], [5.47, 9.93, 0.89], [2.74, 0.47, 8.84], [8.64, 10.51, 4.12], [3.39, 3.06, 8.22], [7.51, 3.41, 7.16], [4.11, 1.82, 5.39], [9.16, 2.11, 2.75], [9.56, 2.34, 5.82], [5.48, 5.0, 3.37], [3.1, 6.07, 7.84], [7.37, 6.37, 1.56], [10.01, 5.85, 2.09], [5.93, 5.63, 8.31], [7.02, 1.42, 1.06], [6.92, 1.49, 4.69], [3.56, 8.82, 4.08], [2.25, 2.71, 10.53], [5.7, 10.16, 5.64], [5.73, 2.96, 9.4], [5.05, 2.17, 3.03], [10.21, 4.43, 7.34], [2.05, 0.54, 6.36], [0.55, 6.04, 9.21], [9.54, 9.91, 9.5], [7.74, 8.86, 7.58], [2.6, 8.57, 6.64], [10.24, 4.97, 4.73], [0.34, 1.69, 8.18], [1.11, 2.98, 5.73], [2.83, 4.12, 3.84], [0.84, 9.69, 8.29], [8.31, 2.12, 9.73], [8.1, 3.98, 4.22], [6.28, 7.98, 9.67], [4.31, 1.59, 0.35], [0.84, 10.76, 10.8], [4.66, 7.17, 1.5], [1.88, 6.69, 0.49], [8.26, 8.89, 0.6], [8.76, 3.84, 1.12], [5.15, 4.21, 0.76], [10.65, 2.12, 10.88], [5.81, 7.45, 6.67], [0.54, 8.84, 5.0], [4.94, 10.74, 3.06], [0.25, 9.72, 2.23]], "Ta": [[8.77, 1.32, 4.39], [1.08, 1.44, 9.91], [8.81, 2.06, 0.55], [4.18, 3.3, 10.4], [7.06, 2.08, 8.34], [8.8, 4.35, 6.01], [4.52, 3.61, 4.19], [8.96, 7.37, 1.69], [9.61, 4.18, 2.9], [2.33, 6.43, 9.71], [2.14, 7.63, 5.04], [10.23, 9.9, 0.2], [4.65, 5.85, 6.91], [0.34, 1.28, 6.29], [3.53, 1.49, 7.38], [10.02, 6.14, 8.13], [10.46, 9.78, 3.88], [6.41, 10.18, 7.59]], "Ti": [[7.08, 7.05, 8.24], [6.71, 9.39, 10.68], [2.73, 9.5, 8.22], [5.13, 8.33, 5.01], [4.49, 8.87, 2.26], [1.42, 8.02, 1.63], [5.32, 0.66, 4.56], [1.07, 4.36, 4.62], [5.39, 0.9, 1.55], [10.2, 9.48, 7.8], [5.66, 5.7, 1.71]]}}, "density": {"method": "The volume that VASP's r²SCAN+rVV10 gave after the learned potential's quench.", "known_error": "It was 4% from the measured density (root mean square) in 45 oxide glasses and dense films.", "g_per_cm3": 6.01}, "thermal_conductivity": {"method": "Calculated by the harmonic theory of Allen and Feldman, in r²SCAN+rVV10 without spin, by our plane-wave PAW DFT code. That relaxed the cell's atoms again at its volume, to 0.003 eV/Å, and found its force constants by perturbation theory, at 500 eV and Γ. They were interpolated to 4×4×4 wavevectors, with the long-ranged forces of the Born charges. A mode's diffusivity sums its couplings to the others by the heat flux, and we gave that sum's delta function a Gaussian's standard deviation of 1.2 meV, which is four spacings of the lower half of the modes. The modes have Bose–Einstein statistics, and the structure is frozen at every temperature. Anharmonicity, the long free paths of sound waves, any electrons' heat and a film's interfaces are left out.", "known_error": "It usually reads low, and it failed its check on films. For about 55 bulk oxide glasses at room temperature, it gave a median 0.8 of the measured value, and 0.65 to 1.1 for eight in ten. About a quarter of those were measured as diffusivities, which we multiplied by our own heat capacities. For 19 oxide and nitride films the median was 0.8 too, but that range was 0.5 to 1.6, and it predicted the changes between one laboratory's films no better than assuming none. In–Zn and In–Ga–Zn oxides read 0.45 to 0.75, and no oxide of Hf or Zr could be checked. Other temperatures are nearly unchecked, and the cold values can be much lower still, as Si₃N₄'s was at 100 K.", "cautions": ["Some of these results are doubtful; see the notes after them."], "at_300_k_w_per_m_k": 0.671, "along_x_y_and_z_at_300_k_w_per_m_k": [0.664, 0.68, 0.669], "by_temperature_w_per_m_k": {"100 K": 0.352, "150 K": 0.474, "200 K": 0.56, "250 K": 0.624, "300 K": 0.671, "400 K": 0.734, "500 K": 0.77, "600 K": 0.793}, "notes_on_the_results": {"cautions": ["In this cell, some interpolated modes away from Γ are imaginary, and are left out."]}}, "dielectric_response": {"method": "Perturbation theory in r²SCAN+rVV10 by our DFT code, on a shifted 2×2×2 mesh, with the ions' part from the harmonic modes at Γ. One soft mode can dominate that part in a cell.", "known_error": "These weren't themselves checked against measurements. In 356 oxide cells both constants were a median 2% above those of a method in VASP, whose static constant erred by about 25% against measured oxides. That one was 1.6 to 1.8 times too high for five of nine films with much La or Zr, and only 0.4 to 0.6 of the four highest measured constants, those of Nb₂O₅, SrTa₂O₆, LaLuO₃ and a bismuth borate.", "electronic_dielectric_constant": 4.3, "static_dielectric_constant": 18.0, "mean_born_charges_e": {"O": -2.46, "Ta": 6.13, "Ti": 4.93}}, "run_times": ["r²SCAN+rVV10 relaxation, perturbation theory with a field and Allen–Feldman sums in our DFT code (96 atoms): 586 s on 16 vCPUs (AMD EPYC)."]}